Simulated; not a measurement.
{"formula": "MgFe3P2", "space_group": "C2/m", "property": "plasma frequency and Fermi velocity", "method": {"name": "r²SCAN", "program": "The DFT code and BoltzTraP2 26.3.1", "known_error": "In our tests on 28 metals, its plasma frequencies missed the measured ones by 13% in the median and were mostly too high, most of all in the magnets Fe and FeSn, at 1.7 and 2.6 times the measured."}, "notes": ["BoltzTraP2 interpolated the bands from 706 irreducible k-points. The sums over the Fermi surface are at 300 K, without spin–orbit coupling. The plasma frequency is Drude's, unscreened. All electrons are taken to have one mean free path λ, which isn't calculated. Correlations that make electrons heavier are left out.", "These are the figures of the magnetic order that is given, and can change much with that order.", "The remaining notes are on the crystal's structure and ground state.", "r²SCAN puts the magnetic metals Cr, Fe and Co too low in energy beside many of their compounds, so one that has been made can seem unstable, most of all where that element is among its competing phases.", "In square sheets of Fe in tetrahedra, r²SCAN gives moments that are too large, and often a gap. Real crystals with such sheets are mostly metals, with smaller moments or, as in FeSe and LiFeAs, no magnetic order.", "r²SCAN can give a metal moments that are too large, or that the real one lacks, and can choose the wrong order."], "caution": "The crystal's structure or ground state is in some doubt; see the notes after the results.", "values": {"plasma_frequency_eV": 1.97, "rms_fermi_velocity_1e5_m_per_s": 2.32, "resistivity_times_mean_free_path_1e-16_ohm_m2": 32.6, "lowest_plasma_frequency_eV": 1.27, "highest_plasma_frequency_eV": 2.39, "resistivity_times_mean_free_path_along_best_axis_1e-16_ohm_m2": 22.2, "resistivity_times_mean_free_path_along_worst_axis_1e-16_ohm_m2": 69.3, "spin_polarisation_of_current_percent": -15}, "structure": {"cell": {"a": 14.656, "b": 3.665, "c": 8.957, "beta": 104.17}, "sites": [["Mg", "2a", 0, 0, 0], ["Mg", "4i", 0.161, 0, 0.7015], ["Fe", "2d", 0, 0.5, 0.5], ["Fe", "4i", 0.0387, 0, 0.3524], ["Fe", "4i", 0.213, 0, 0.3947], ["Fe", "4i", 0.3177, 0, 0.0228], ["Fe", "4i", 0.3806, 0, 0.7944], ["P", "4i", 0.1995, 0, 0.1473], ["P", "4i", 0.353, 0, 0.5358], ["P", "4i", 0.459, 0, 0.2086]], "relaxed_in": "r²SCAN", "starting_structure": "a calculated one from the Alexandria database"}, "ground_state": {"method": "r²SCAN", "program": "dft", "energy_above_hull_meV_per_atom": 83, "magnetic_order": "ferrimagnetic"}, "notes_on_the_results": {"notes": ["The plasma frequency is 2.39 eV along b, 2.08 at 7° from the normal to the bc plane and 1.27 at 7° from c, with a root mean square of 1.97.", "The resistivity times λ is 22.2 × 10⁻¹⁶ Ω m² along b, 30.6 at 5° from a and 69.3 at 5° from the normal to the ab plane, with a harmonic mean of 32.6.", "The mean plasma frequency is 1.28 eV for the majority spin and 1.50 eV for the minority spin, which add in squares. In these sums the two spins have 0.16 and 0.19 states per eV and atom, with root-mean-square velocities of 2.24 and 2.39 × 10⁵ m/s. With one relaxation time, the current's spin polarisation is 15%, in favour of the minority spin.", "The remaining notes are on the crystal's structure and ground state.", "Against the structure on which the magnetic orders were first compared, the lowest one's relaxation strains the crystal by up to 1.6% and shifts atoms by up to 0.12 Å."]}, "run_times": {"this_property": ["r²SCAN single point with band energies, 6 runs (18 atoms, 432 k-points, spin-polarised): from 93 s (bands at 353 k-points) to 2.1 min (bands at 262 k-points) on 16 vCPUs (Intel Xeon), summing to 11 min.", "BoltzTraP2, band interpolation and Boltzmann transport, 3 runs (18 atoms): from 5 s (16 bands, 112 irreducible k-points) to 7 s (17 bands, 706 irreducible k-points) on 4 vCPUs (AMD EPYC), summing to 17 s.", "Together these used 3.0 vCPU-hours."]}}